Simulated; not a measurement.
{"formula": "HfNb5C4", "space_group": "C2/m", "property": "relaxed structure and formation energy", "method": {"name": "r²SCAN", "program": "dft", "known_error": "On alloys and other crystals with few anions or none in our tests, it missed measured formation enthalpies by 0.05 eV per atom and volumes by 1.5% on average. Its competing phases and elements may have used one too. Put on one zero, their energies agreed within 0.13 meV per atom in nine of ten, but about one magnetic run in fifty ended in another state."}, "notes": ["A learned potential took the relaxation's first steps, and DFT finished it. No distortion of lower symmetry was looked for, except any that an order of spins or orbitals brings, so the crystal may be unstable against one.", "The values with spin–orbit coupling rest on a further run, with no atom moved. All the others leave it out.", "The hull is built from a list of measured and predicted phases of these elements, in the same method. Most of those were relaxed by a learned potential and then loosely by DFT, which in a few left the potential's cell as it was.", "In our tests the cohesive energies of 22 transition metals missed by 0.4 eV per atom on average, and a compound carries its elements' errors in proportion.", "The states at the Fermi level are averaged over about 0.1 eV.", "A label such as Nb1 counts that element's sites, in the structure's order.", "The formation energy is relative to hcp Hf, bcc Nb and graphite.", "Our list of phases has no other structure of this formula, so none was compared."], "values": {"formation_energy_eV_per_atom": -0.649, "energy_above_hull_meV_per_atom": 70, "cohesive_energy_eV_per_atom": 7.55, "band_gap_eV": 0.0, "states_at_fermi_level_per_eV_per_atom": 0.37, "unenhanced_sommerfeld_coefficient_mJ_per_K2_per_mol_of_atoms": 0.87, "density_g_per_cm3": 8.59, "volume_Å3_per_atom": 13.36, "magnetic_order": "none", "formation_energy_with_spin_orbit_eV_per_atom": -0.651, "band_gap_with_spin_orbit_eV": 0.0, "states_at_fermi_level_with_spin_orbit_per_eV_per_atom": 0.37, "dimensions_of_bonding": 3, "is_polar": false, "nearest_neighbours_Å": {"Nb–C": 2.19, "Hf–C": 2.26}, "neighbours": {"Hf": "6 C (2 at 2.26 and 4 at 2.27 Å), 10 Nb (8 at 3.12 and 2 at 3.17 Å) and 2 Hf at 3.16 Å [HfC₆ octahedron]", "Nb1": "4 C at 2.20 Å, 10 Nb (6 at 3.16 and 4 at 3.22 Å) and 2 Hf at 3.17 Å", "Nb2": "3 C at 2.19 Å, 10 Nb at 3.03 to 3.30 Å and 2 Hf at 3.12 Å", "Nb3": "4 C (2 at 2.19, 1 at 2.22 and 1 at 2.27 Å), 10 Nb at 3.03 to 3.30 Å and 2 Hf at 3.12 Å", "C1": "5 Nb (4 at 2.19 and 1 at 2.22 Å) and 1 Hf at 2.26 Å", "C2": "4 Nb (1 at 2.19, 2 at 2.20 and 1 at 2.27 Å) and 2 Hf at 2.27 Å"}, "lowest_mixture_of_other_formulas": [{"formula": "Nb2C", "space_group": "Pnma", "share_of_atoms": 0.525, "formation_energy_eV_per_atom": -0.591, "structure_is_from": "the Materials Project"}, {"formula": "Nb6C5", "space_group": "C2/m", "share_of_atoms": 0.275, "formation_energy_eV_per_atom": -0.699, "structure_is_from": "the Materials Project"}, {"formula": "HfC", "space_group": "Fm-3m", "share_of_atoms": 0.2, "formation_energy_eV_per_atom": -1.086, "structure_is_from": "the Materials Project"}], "energy_above_that_mixture_meV_per_atom": 70}, "structure": {"cell": {"a": 13.793, "b": 3.156, "c": 6.337, "beta": 104.3}, "sites": [["Hf", "2a", 0, 0, 0], ["Nb", "2c", 0, 0, 0.5], ["Nb", "4i", 0.332, 0, 0.6741], ["Nb", "4i", 0.3348, 0, 0.1543], ["C", "4i", 0.1693, 0, 0.088], ["C", "4i", 0.4956, 0, 0.7403]], "relaxed_in": "r²SCAN", "before_relaxation": {"source": "a calculated one from the Alexandria database", "space_group": "C2/m", "cell": {"a": 13.846, "b": 3.173, "c": 6.362, "beta": 104.34}, "sites": [["Hf", "2a", 0, 0, 0], ["Nb", "2c", 0, 0, 0.5], ["Nb", "4i", 0.3318, 0, 0.6739], ["Nb", "4i", 0.3348, 0, 0.1538], ["C", "4i", 0.1692, 0, 0.0886], ["C", "4i", 0.4956, 0, 0.7409]]}}, "notes_on_the_results": {"notes": ["Through its 6 C, Hf shares edges with 2 Hf and 10 Nb, and corners with 6 Nb. Through its 4 C, Nb1 shares edges with 2 Hf and 2 Nb, and corners with 4 Hf and 8 Nb (Nb–C–Nb 90 to 94°). Through its 3 C, Nb2 shares edges with 2 Hf and 1 Nb, and corners with 9 Nb (Nb–C–Nb 92 to 178°). Through its 4 C, Nb3 shares edges with 2 Hf and 3 Nb, and corners with 1 Hf and 9 Nb (Nb–C–Nb 90 to 178°).", "No lower state came from starting with parallel spins."]}, "run_times": {"relaxation_and_ground_state": ["The learned potential PET-MAD, first guess at the structure, which DFT may not use (10 atoms): 12 s on 4 vCPUs (Intel Xeon).", "r²SCAN single point, 2 runs (10 atoms): 11 s (288 k-points, light settings) and 13 s (80 k-points, spin-polarised) on 4 vCPUs (AMD EPYC).", "r²SCAN single point, 3 runs (10 atoms): from 10 s (288 k-points, spin-polarised, light settings) to 14 s (756 k-points) on 16 vCPUs (AMD EPYC), summing to 35 s.", "r²SCAN relaxation (10 atoms, 288 k-points, 6 steps): 12 s on 16 vCPUs (AMD EPYC).", "r²SCAN single point with band energies (10 atoms, 405 k-points, bands at 463 k-points): 15 s on 16 vCPUs (AMD EPYC).", "r²SCAN single point with density of states (10 atoms, 135 k-points, 1,080-point k-mesh for the density of states): 9 s on 16 vCPUs (AMD EPYC).", "r²SCAN+SOC single point with density of states (10 atoms, 135 k-points, 1,080-point k-mesh for the density of states): 28 s on 16 vCPUs (AMD EPYC).", "Together these used 29 vCPU-minutes."]}}